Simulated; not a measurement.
{"formula": "Sn", "space_group": "Fd-3m", "property": "the optical frequencies, with the atoms that move in each", "method": {"name": "lattice dynamics at Γ, starting from the crystal as relaxed in vdW-DF-cx", "program": "VASP 6.6.1", "run_in": "vdW-DF-cx", "as_run": ["VASP calculated the vibrations at Γ from displacements in vdW-DF-cx, for the relaxed crystal."], "in_general": "The harmonic frequencies at the zone centre of the primitive cell are calculated in the ground state's own method and magnetic order, for a metal or an insulator. They leave out the longitudinal shift, anharmonicity and the rest of the zone, so they can't show that a crystal is stable. Against 15 or more crystals' measurements, r²SCAN's and HSE06's highest frequency was typically 2 or 3% off, more if soft. Our DFT code gives the force constants, or VASP the forces on displaced atoms, from which our own scripts take them. The scripts impose the crystal's symmetry and the acoustic sum rule, and find the modes."}, "notes": ["VASP calculated the vibrations at Γ from displacements in vdW-DF-cx, for the relaxed crystal."], "values": {"lowest_optical_vibration_at_Γ_in_cm⁻¹": 180, "highest_vibration_at_Γ_without_the_longitudinal_shift_in_cm⁻¹": 180}, "structure": {"origin_choice": 2, "cell": {"a": 6.551}, "sites": [["Sn", "8a", 0.125, 0.125, 0.125]], "relaxed_in": "vdW-DF-cx", "starting_structure": "a measured one from the Crystallography Open Database"}, "notes_on_the_results": {"notes": ["Optical vibrations at Γ in cm⁻¹: 180 (×3).", "The root mean square of all the frequencies at Γ, with the three acoustic ones as zero, is 127 cm⁻¹."]}, "run_times": {"this_calculation": ["VASP, vdW-DF-cx forces in one displaced cell for Γ phonons (2 atoms, 14×14×14 k-mesh): 2.1 min on 16 vCPUs (AMD EPYC)."]}}